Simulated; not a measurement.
{"formula": "Ca2Pt3GaGe4", "space_group": "P-4m2", "property": "Bader charges", "method": {"name": "r²SCAN, with Bader's analysis of the density", "program": "our DFT code", "known_error": "In our tests on over 100 crystals, our DFT code's and VASP's mean charges of an element differed by 0.01 e in the median, and by about 0.3 e at most, in perchlorates, where our DFT code's match a calculation with all the electrons."}, "notes": ["Sites are numbered by element in the order of the structure's list, and are given only where an element's atoms differ by 0.05 e or more.", "A Bader charge is not an oxidation state: in a salt it's usually smaller, and in an alloy it also counts how the atoms share the space.", "Our own script averages the atoms' charges, and gives any maximum of the density on a bond between two like atoms of a non-metal or metalloid to those atoms.", "Electrons between the atoms, as in an electride, count as an atom's unless the density has a maximum there.", "The values leave out spin–orbit coupling."], "structure": {"cell": {"a": 4.242, "c": 10.515}, "sites": [["Ca", "2g", 0, 0.5, 0.2509], ["Pt", "1a", 0, 0, 0], ["Pt", "2g", 0, 0.5, 0.6257], ["Ga", "1b", 0.5, 0.5, 0], ["Ge", "1c", 0.5, 0.5, 0.5], ["Ge", "1d", 0, 0, 0.5], ["Ge", "2g", 0, 0.5, 0.859]], "relaxed_in": "r²SCAN", "starting_structure": "a calculated one from the Alexandria database"}, "values": {"mean_charges_e": {"Ca": 1.44, "Pt": -1.23, "Ga": 0.25, "Ge": 0.14}, "charges_of_unlike_sites_e": {"Pt1": -1.07, "Pt2": -1.31, "Ge1": 0.42, "Ge2": 0.41, "Ge3": -0.13}, "mean_basin_volumes_Å3": {"Ca": 13.7, "Pt": 25.1, "Ga": 16.6, "Ge": 17.5}}, "ground_state": {"method": "r²SCAN", "program": "our DFT code", "energy_above_hull_meV_per_atom": 46, "magnetic_order": "none"}, "run_times": {"this_property": ["Our DFT code, r²SCAN single point with Bader charges (10 atoms, 486 k-points): 38 s on 4 vCPUs (AMD EPYC)."]}}